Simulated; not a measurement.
{"formula": "Mo2Co3Rh3", "space_group": "Pm", "property": "orbital make-up of the electronic states", "method": {"name": "r²SCAN, with Löwdin's projections of the states", "program": "our DFT code", "known_error": "In our tests on 61 crystals, our DFT code and VASP agreed within 0.05 eV on a centre and 1 point on a share nine times in ten, but another choice of orbitals often changes a share by 10 to 60% of itself, and typically moves a centre by 0.1 eV, or by 0.3 for an early metal's d and 0.7 for a metal's p."}, "notes": ["Our DFT code projects the states on free atoms' orbitals, made orthogonal by Löwdin's method, and our own script averages over energy, so counts and shares are approximate.", "A shell's centre is the mean energy of the middle 80% of its filled states, over all its element's atoms, and its marks are the means around their 10% and 90% points. Its count includes its share of the bonds, so a formally empty shell has one too.", "Energies are from the Fermi level, and states are counted down to −12 eV, or −17 for Mo 4d. A shell may have gaps between its marks, so its centre is a mean and needn't be a level. Weight in a distant band can pull a mark far out, and the centre too.", "Densities of states are of both spins, and are converged to about 5%, except beside narrow peaks and in dips. Those at the Fermi level are averaged over about 0.1 eV, so beside a steep edge they take in its tail.", "The rest of the states lies in shells that aren't named, such as most elements' outer s, or in no orbital, as between the atoms. Most metals' empty p shells aren't projected on, so their neighbours' counts and shares take in part of that weight.", "The remaining notes are on the crystal's structure and ground state.", "r²SCAN puts the magnetic metals Cr, Fe and Co too low in energy beside many of their compounds, so one that has been made can seem unstable, most of all where that element is among its competing phases.", "r²SCAN can give a metal moments that are too large, or that the real one lacks, and can choose the wrong order."], "structure": {"cell": {"a": 5.298, "b": 4.258, "c": 5.287, "beta": 119.51}, "sites": [["Mo", "1a", 0, 0, 0], ["Mo", "1b", 0.3376, 0.5, 0.6798], ["Co", "1a", 0.0113, 0, 0.5232], ["Co", "1a", 0.5043, 0, 0.0119], ["Co", "1b", 0.8482, 0.5, 0.6716], ["Rh", "1a", 0.5148, 0, 0.5162], ["Rh", "1b", 0.3389, 0.5, 0.1648], ["Rh", "1b", 0.8374, 0.5, 0.1777]], "relaxed_in": "r²SCAN", "starting_structure": "a calculated one from the Open Quantum Materials Database"}, "values": {"filled_shells": {"Mo 4d": {"electrons_per_atom": 5.2, "centre_eV": -3.25, "lower_mark_eV": -5.6, "upper_mark_eV": -0.9}, "Co 3d": {"electrons_per_atom": 7.7, "centre_eV": -2.45, "lower_mark_eV": -4.6, "upper_mark_eV": -0.8}, "Rh 4d": {"electrons_per_atom": 8.2, "centre_eV": -3.41, "lower_mark_eV": -5.5, "upper_mark_eV": -1.1}}, "states_at_the_fermi_level_per_eV_per_atom": 0.61, "mean_states_per_eV_per_atom_in_ranges_from_the_fermi_level": {"−1.5 to 0 eV": 1.12, "−0.3 to 0 eV": 0.55, "0 to 0.3 eV": 0.6, "0 to 1.5 eV": 1.07}, "shares_at_the_fermi_level_percent": {"Co 3d": 36, "Rh 4d": 28, "Mo 4d": 23, "the rest": 13}, "states_at_the_fermi_level_per_eV_per_atom_of_its_element": {"Mo 4d": 0.56, "Co 3d": 0.59, "Rh 4d": 0.46}}, "ground_state": {"method": "r²SCAN", "program": "our DFT code", "energy_above_hull_meV_per_atom": 67, "magnetic_order": "antiferromagnetic"}, "notes_on_the_results": {"notes": ["Within 1.5 eV of the Fermi level the density of states, per eV and atom and averaged over about 0.1 eV, is highest (1.65) at +1.15 eV. Within 1.5 eV of the Fermi level it is lowest (0.53) at −0.15 eV."]}, "run_times": {"this_property": ["Our DFT code, r²SCAN single point with density of states (16 atoms, 224 k-points, 1,456-point k-mesh for the density of states, spin-polarised): 3.4 min on 16 vCPUs (AMD EPYC)."]}}